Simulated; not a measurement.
{"formula": "AgAu4Zn2Si", "space_group": "R-3m", "property": "Bader charges", "method": {"name": "r²SCAN, with Bader's analysis of the density", "program": "our DFT code", "known_error": "In our tests on over 100 crystals, our DFT code's and VASP's mean charges of an element differed by 0.01 e in the median, and by about 0.3 e at most, in perchlorates, where our DFT code's match a calculation with all the electrons."}, "notes": ["Sites are numbered by element in the order of the structure's list, and are given only where an element's atoms differ by 0.05 e or more.", "A Bader charge is not an oxidation state: in a salt it's usually smaller, and in an alloy it also counts how the atoms share the space.", "Our own script averages the atoms' charges, and gives any maximum of the density on a bond between two like atoms of a non-metal or metalloid to those atoms.", "Electrons between the atoms, as in an electride, count as an atom's unless the density has a maximum there.", "The values leave out spin–orbit coupling."], "values": {"mean_charges_e": {"Ag": 0.08, "Au": -0.52, "Zn": 0.57, "Si": 0.88}, "charges_of_unlike_sites_e": {"Au1": -0.34, "Au2": -0.71}, "mean_basin_volumes_Å3": {"Ag": 16.4, "Au": 20.6, "Zn": 12.3, "Si": 11.6}}, "structure": {"cell": {"a": 4.378, "c": 24.421}, "sites": [["Ag", "3a", 0, 0, 0], ["Au", "6c", 0, 0, 0.1324], ["Au", "6c", 0, 0, 0.3986], ["Zn", "6c", 0, 0, 0.2861], ["Si", "3b", 0, 0, 0.5]], "relaxed_in": "r²SCAN", "starting_structure": "a calculated one from the Alexandria database"}, "ground_state": {"method": "r²SCAN", "program": "our DFT code", "energy_above_hull_meV_per_atom": 103, "magnetic_order": "none"}, "run_times": {"this_property": ["Our DFT code, r²SCAN single point with Bader charges (8 atoms, 722 k-points): 43 s on 4 vCPUs (Intel Xeon)."]}}